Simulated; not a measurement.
{"formula": "Rb2GdInO4", "space_group": "P-3m1", "property": "refractive index and optical absorption", "method": {"name": "r²SCAN by independent particles, moved to HSE06's gap, without excitons, local fields, phonons or spin–orbit coupling", "program": "dft", "known_error": "We have no test on magnets, and in our tests on 54 other crystals with direct gaps over 1.2 eV, it missed the refractive index measured below the gap by 3% on average."}, "notes": ["In a magnet one shift for all transitions is crude, and those within an ion's own shell, which colour many such crystals, are missing. r²SCAN misplaces the f levels of Gd, so the transitions from or to them are unreliable.", "Spin–orbit coupling, which is left out, may change the gap and this spectrum.", "The onsets share the error of HSE06's gap. In our tests on 31 oxides and halides of Zn, Cd, Ga, In, Ge, Sn or Sb, HSE06's gap was nearly always narrower than the measured one, by 0.55 eV on average.", "The remaining notes are on the crystal's structure and ground state.", "The gap of an oxide of Zn, Cd, In or tetravalent Sn in r²SCAN is often half the real one.", "r²SCAN can choose the wrong magnetic order, or give one to a crystal that really has none."], "caution": "Some of these results are doubtful; see the notes after them.", "structure": {"cell": {"a": 3.448, "c": 12.891}, "sites": [["Rb", "2d", "1/3", "2/3", 0.2561], ["Gd", "1a", 0, 0, 0], ["In", "1b", 0, 0, 0.5], ["O", "2d", "1/3", "2/3", 0.5841], ["O", "2d", "1/3", "2/3", 0.9071]], "relaxed_in": "r²SCAN", "starting_structure": "a calculated one from the Open Quantum Materials Database"}, "values": {"refractive_index_at_long_wavelengths": 1.89, "electronic_permittivity": 3.59, "refractive_index_at_589_nm": 1.93, "refractive_index_at_589_nm_by_polarisation": {"across c": 1.96, "along c": 1.88}, "birefringence_at_long_wavelengths": 0.078, "birefringence_at_589_nm": 0.084, "abbe_number": 31, "onset_of_direct_absorption_at_1_per_μm_eV": 3.81, "onset_above_band_gap_eV": 0.3, "onset_of_direct_absorption_at_10_per_μm_eV": 4.67, "direct_absorption_at_589_nm_per_μm": 0, "efficiency_of_an_ideal_solar_cell_0.5_μm_thick_by_direct_absorption_percent": 0.4}, "ground_state": {"method": "r²SCAN", "program": "dft", "energy_above_hull_meV_per_atom": 17, "magnetic_order": "antiferromagnetic"}, "notes_on_the_results": {"notes": ["Every transition is moved up by 1.05 eV, which makes the least direct gap 3.50 eV, as in HSE06. That is also its band gap.", "The transition across r²SCAN's least direct gap is weak: its Kane energy 2|p|²/m is 0.08 eV, as a mean over polarisations (0.12 across c and 0.00 along c). The first transition at that point whose mean Kane energy is 1 eV or more lies 1.09 eV higher.", "Direct absorption that is under 1 per μm, but can still matter in a thick piece, begins at the least direct gap of 3.50 eV.", "Some polarisation reaches 1 per μm at 3.74 eV, and at 4.22 eV all of them do, a spread of 0.49 eV. By axis, it is first reached at 4.22 eV across c and 3.74 eV along c.", "Up to 11 eV, the mean ε₂, smoothed by 0.1 eV, has peaks of 3.5 at 8.8 eV and 3.3 at 9.8 eV.", "The order of its spins splits polarisations that the given structure makes alike, so the spread of the onsets is unsure, and the birefringence may owe something to that order."]}, "run_times": {"this_property": ["HSE06 single point with band energies (16 atoms, 36 k-points, bands at 4 k-points, spin-polarised): 1.8 min on 16 vCPUs (Intel Xeon).", "r²SCAN single point with independent-particle optics (16 atoms, 288 k-points, 152 bands, k·p interpolation between the k-points, spin-polarised): 2.4 min on 16 vCPUs (Intel Xeon).", "r²SCAN single point with independent-particle optics (16 atoms, 288 k-points, 1 k-point for the optics, 49 empty bands, spin-polarised): 2.1 min on 16 vCPUs (Intel Xeon).", "Together these used 1.7 vCPU-hours."]}}